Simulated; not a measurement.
{"formula": "IrO2", "space_group": "P4_2/mnm", "property": "dilute substitutional solute", "of": {"solute": "Te"}, "method": {"name": "r²SCAN supercell, relaxed in a fixed cell and corrected for its strain", "program": "dft", "known_error": "In pure non-magnetic metals, plain r²SCAN missed 22 measured heats of solution by 0.13 eV on average and up to 0.5, 32 changes of volume by 0.6 Å³ and up to 3.8, with transition metals' the worst, and 18 bindings with a vacancy by 0.07 eV and up to 0.2, and all three heats at saturation were 0.3 to 0.7 eV too high; no compound was checked."}, "notes": ["One atom of Te took the place of one of Ir or O in a supercell of 72 atoms that repeats every 9.5 Å, and the atoms were relaxed in the fixed cell. Each of two unlike sites was calculated.", "No site between the atoms was calculated. Each relaxation kept its starting symmetry, so a lower form with less would have been missed. Zero-point motion and the entropy of vibrations are left out.", "The values leave out spin–orbit coupling."], "structure": {"cell": {"a": 4.487, "c": 3.162}, "sites": [["Ir", "2a", 0, 0, 0], ["O", "4f", 0.3087, 0.3087, 0]], "relaxed_in": "r²SCAN", "starting_structure": "a measured one from the Crystallography Open Database"}, "values": {"replaces": "Ir", "heat_of_solution_from_its_element_eV": 0.34, "chemical_potential_of_the_replaced_atom_for_that_heat_from_its_element_eV": -0.65, "heat_of_solution_at_saturation_eV": 1.32, "change_of_volume_Å3_per_solute_atom": 4.6}, "ground_state": {"method": "r²SCAN", "program": "dft", "energy_above_hull_meV_per_atom": 0, "magnetic_order": "none"}, "notes_on_the_results": {"notes": ["Its heat of solution on Ir is 0.34 eV, counted from trigonal Te (space group P3_121). That is for the growth of the host that favours the solute most, with a chemical potential, counted from the element at 0 K, of −0.65 eV for Ir, in equilibrium with O₂ gas at 1000 K and 1 bar. It would be 6.00 eV on O, in the growth that favours each. At saturation the heat on Ir is 1.32 eV, with chemical potentials, counted from the elements at 0 K, of −0.45 eV for Te and −0.12 eV for Ir, in equilibrium with solid TeO₂ from our own calculations. The higher that is, the less dissolves.", "Relaxing moves the nearest atoms: 6 O by 0.01 Å inwards on average. By the cell's stress and the host's bulk modulus, each atom of Te would swell the crystal by 4.6 Å³, or 44% of a mean atom's volume. For the fixed cell's strain, 0.02 eV has been taken off its energy there. No moment was put on the solute."]}, "run_times": {"this_property": ["Choice of a supercell: 2 s on 16 vCPUs (AMD EPYC).", "r²SCAN single point, 7 runs: from 12 s (6 atoms, 2,160 k-points) to 4.8 min (72 atoms, 180 k-points) on 16 vCPUs (AMD EPYC), summing to 13 min.", "r²SCAN relaxation in a fixed cell, 4 runs (72 atoms, 3×3×3 k-mesh): from 39 s (4 steps) to 2.1 min (9 steps) on 16 vCPUs (AMD EPYC), summing to 5.0 min.", "Together these used 4.7 vCPU-hours.", "Its runs, timed or not, include those on the perfect crystal, but not any shared ones behind its elements' energies and its competing phases."]}}